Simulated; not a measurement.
{"formula": "Fe(SO4)F", "space_group": "P-1", "property": "Bader charges", "method": {"name": "r²SCAN+U (U = 2.5 eV on Fe), with Bader's analysis of the density", "program": "our DFT code", "known_error": "In our tests on over 100 crystals, our DFT code's and VASP's mean charges of an element differed by 0.01 e in the median, and by about 0.3 e at most, in perchlorates, where our DFT code's match a calculation with all the electrons."}, "notes": ["A Bader charge is not an oxidation state: in a salt it's usually smaller, and in an alloy it also counts how the atoms share the space.", "Our own script averages the atoms' charges, and gives any maximum of the density on a bond between two like atoms of a non-metal or metalloid to those atoms.", "The remaining notes are on the crystal's structure and ground state.", "In our tests on oxides, the gap in r²SCAN with a U missed measured ones by 0.5 eV on average, and was about as often too wide as too narrow.", "r²SCAN+U can choose the wrong magnetic order, or give one to a crystal that really has none."], "values": {"mean_charges_e": {"Fe": 2.12, "S": 4.13, "O": -1.38, "F": -0.72}, "mean_basin_volumes_Å3": {"Fe": 7.4, "S": 3.4, "O": 15.1, "F": 14.1}}, "structure": {"cell": {"a": 5.185, "b": 5.148, "c": 7.374, "alpha": 68.37, "beta": 68.73, "gamma": 84.44}, "sites": [["Fe", "1a", 0, 0, 0], ["Fe", "1g", 0, 0.5, 0.5], ["S", "2i", 0.3624, 0.0719, 0.262], ["O", "2i", 0.2429, 0.2086, 0.4162], ["O", "2i", 0.2249, 0.1639, 0.1059], ["O", "2i", 0.3409, 0.8458, 0.8421], ["O", "2i", 0.3305, 0.7651, 0.3705], ["F", "2i", 0.0597, 0.3465, 0.7634]], "relaxed_in": "r²SCAN+U (U = 2.5 eV on Fe)", "starting_structure": "a calculated one from the Materials Project"}, "ground_state": {"method": "r²SCAN+U", "program": "our DFT code", "energy_above_hull_meV_per_atom": 0, "magnetic_order": "antiferromagnetic"}, "run_times": {"this_property": ["Our DFT code, r²SCAN+U single point with Bader charges (28 atoms, 120 k-points, spin-polarised): 87 s on 16 vCPUs (AMD EPYC)."]}}